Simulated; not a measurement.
{"formula": "AgIn3Te4", "space_group": "P-4m2", "property": "orbital make-up of the electronic states", "method": {"name": "r²SCAN+rVV10, with Löwdin's projections of the states", "program": "our DFT code", "known_error": "In our tests on 61 crystals, our DFT code and VASP agreed within 0.05 eV on a centre and 1 point on a share nine times in ten, but another choice of orbitals often changes a share by 10 to 60% of itself, and typically moves a centre by 0.1 eV, or by 0.3 for an early metal's d and 0.7 for a metal's p."}, "notes": ["Our DFT code projects the states on free atoms' orbitals, made orthogonal by Löwdin's method, and our own script averages over energy, so counts and shares are approximate.", "A shell's centre is the mean energy of the middle 80% of its filled states, over all its element's atoms, and its marks are the means around their 10% and 90% points. Its count includes its share of the bonds, so a formally empty shell has one too.", "Energies are from the valence-band top, and states are counted down to −12 eV, or −17 for In 5s, In 5p, Te 5s and Te 5p. A shell may have gaps between its marks, so its centre is a mean and needn't be a level. Weight in a distant band can pull a mark far out, and the centre too.", "The shares of the highest filled and the lowest empty state are means over any states that are degenerate with them. Those within 0.3 eV can differ, since a flatter band nearby can outweigh that state.", "The rest of the states lies in shells that aren't named, such as most elements' outer s, or in no orbital, as between the atoms. Most metals' empty p shells aren't projected on, so their neighbours' counts and shares take in part of that weight.", "These states are calculated without spin–orbit coupling, which would split In 5p and Te 5p, and could mix or swap the make-up of the band edges.", "The remaining notes are on the crystal's structure and ground state.", "r²SCAN+rVV10 puts Cu's and Ag's filled d levels too high, so such a compound's gap is typically 0.6 to 1.1 eV too narrow, and can close.", "With spin–orbit coupling a gap in r²SCAN+rVV10 is usually too narrow, so it needn't be nearer the real one than the gap without."], "values": {"filled_shells": {"Ag 4d": {"electrons_per_atom": 9.9, "centre_eV": -4.0, "lower_mark_eV": -4.6, "upper_mark_eV": -2.2}, "In 5s": {"electrons_per_atom": 1.4, "centre_eV": -5.01, "lower_mark_eV": -9.1, "upper_mark_eV": -1.1}, "In 5p": {"electrons_per_atom": 1.5, "centre_eV": null, "lower_mark_eV": null, "upper_mark_eV": -1.6}, "Te 5s": {"electrons_per_atom": 1.7, "centre_eV": -11.21, "lower_mark_eV": -11.8, "upper_mark_eV": -8.1}, "Te 5p": {"electrons_per_atom": 4.4, "centre_eV": -2.61, "lower_mark_eV": -5.3, "upper_mark_eV": -0.7}}, "shares_within_0.3_eV_of_the_valence_band_top_percent": {"Te 5p": 69, "In 5s": 16, "Ag 4d": 6, "In 5p": 4, "Te 5s": 2, "the rest": 2}, "shares_within_0.3_eV_of_the_conduction_band_bottom_percent": {"In 5p": 37, "In 5s": 28, "Te 5p": 21, "Te 5s": 10, "Ag 4d": 1, "the rest": 3}, "shares_of_the_highest_filled_state_percent": {"Te 5p": 71, "In 5s": 16, "Ag 4d": 7, "Te 5s": 2, "In 5p": 1, "the rest": 3}, "shares_of_the_lowest_empty_state_percent": {"In 5p": 38, "In 5s": 30, "Te 5p": 17, "Te 5s": 11, "Ag 4d": 1, "the rest": 3}}, "structure": {"cell": {"a": 4.473, "c": 14.906}, "sites": [["Ag", "1a", 0, 0, 0], ["In", "1d", 0, 0, 0.5], ["In", "2f", 0.5, 0.5, 0.2228], ["Te", "2g", 0, 0.5, 0.1083], ["Te", "2g", 0, 0.5, 0.6628]], "relaxed_in": "r²SCAN+rVV10", "starting_structure": "a calculated one from the Alexandria database"}, "ground_state": {"method": "r²SCAN+rVV10", "program": "our DFT code", "energy_above_hull_meV_per_atom": 134, "magnetic_order": "none"}, "notes_on_the_results": {"notes": ["Part of In 5p lies far down, among the s bands, which pull its lower mark down to −11.2 eV, and can pull its centre too, which comes out at −4.32 eV, so neither is given as a value."]}, "run_times": {"this_property": ["Our DFT code, r²SCAN+rVV10 single point with density of states (8 atoms, 147 k-points, 676-point k-mesh for the density of states): 29 s on 16 vCPUs (Intel Xeon)."]}}